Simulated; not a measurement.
{"formula": "FrZnCrF6", "space_group": "Imma", "property": "altermagnetism and spin splitting", "method": {"name": "r²SCAN+U (U = 1 eV on Cr)", "program": "dft", "known_error": "Its classing of a given order agreed with a second analysis for all 137 antiferromagnets in our tests, and r²SCAN overstated the largest splitting by 40% in the one metal that we set against photoemission (Yang et al., arXiv:2405.12575)."}, "notes": ["These values belong to the calculated collinear order, which may well not be the real one, and another order would have others.", "The remaining notes are on the crystal's structure and ground state.", "Nearly all the compounds of Fr from which the hull is built are copies of like elements' compounds, so a missing competing phase is likelier than usual.", "In our tests on five chlorides and bromides, the gap in r²SCAN with a U was up to 1.5 eV too narrow. We have tested no fluoride, whose gap may be several eV too narrow.", "r²SCAN+U can choose the wrong magnetic order, or give one to a crystal that really has none."], "caution": "Some of these results are doubtful; see the notes after them.", "values": {"is_altermagnet": true, "largest_spin_moment_within_a_sphere_μB": 2.4, "wave_type": "d", "mean_splitting_in_the_top_1_eV_of_filled_states_eV": 0.024, "mean_splitting_in_the_bottom_1_eV_of_empty_states_eV": 0.012, "largest_splitting_in_those_filled_states_eV": 0.145, "is_clearly_below_other_sorts_of_order": false, "best_other_order_less_best_altermagnet_meV_per_magnetic_atom": -0.1}, "structure": {"cell": {"a": 7.33, "b": 7.333, "c": 10.456}, "sites": [["Fr", "4e", 0, 0.25, 0.6213], ["Zn", "4c", 0.25, 0.25, 0.25], ["Cr", "4a", 0, 0, 0], ["F", "4e", 0, 0.25, 0.3207], ["F", "4e", 0, 0.25, 0.9407], ["F", "16j", 0.1857, 0.0488, 0.122]], "relaxed_in": "r²SCAN+U (U = 1 eV on Cr)", "starting_structure": "a guess, made by putting other elements into another crystal's structure, with its cell estimated from like compounds, by learned potentials and a fit to DFT's volumes"}, "ground_state": {"method": "r²SCAN+U", "program": "dft", "energy_above_hull_meV_per_atom": 0, "magnetic_order": "antiferromagnetic"}, "notes_on_the_results": {"notes": ["In the calculated order, spins are opposed in all of the Cr–Cr pairs at 3.67 Å. The real crystal's pattern can be another.", "It is an altermagnet, of d-wave type. No translation or inversion takes one spin's atoms to the other's, but a twofold rotation does. So the two spins' bands are split, with a sign that changes across two surfaces through Γ. Of the orders that were searched, the best that isn't an altermagnet lies within 0.5 meV per Cr of it, which is too close to rank. That compares the best order of each sort on the structure and k-points of the search's rougher runs, and so leaves out what each gains by relaxing. An order that alternates from cell to cell is no altermagnet. For each of the 4 distinct ways to double the cell, the one that is most like this order was also run, with no atom moved from this order's own relaxed structure. The lowest of those, which alternates across the (001) planes, lies within 0.5 meV per Cr of it, which is too close to rank. The energy that is given for the best other order counts the lowest of the doubled cells too.", "The splittings leave out spin–orbit coupling, and are between each band and the same band of the other spin at its k-point. A mean splitting is over a mesh of 251 k-points that is skewed to keep off the planes where symmetry allows no splitting. The largest splitting found in the top 1 eV of the filled states is 0.15 eV, between −0.29 and −0.14 eV from the valence top, at the zone-boundary point k = (0, 0.5, 0.5). Bands are paired in order of energy, which understates a splitting where they cross. Here k is in the reciprocal axes of the conventional cell."]}, "run_times": {"this_property": ["r²SCAN+U single point with band energies (18 atoms, 5×5×5 k-mesh, bands at 125 k-points, spin-polarised): 38 s on 16 vCPUs (AMD EPYC).", "r²SCAN+U single point, 5 runs (spin-polarised): from 25 s (18 atoms, 4×4×4 k-mesh) to 1.7 min (36 atoms, 32 k-points) on 16 vCPUs (Intel Xeon), summing to 6.7 min.", "Together these used 1.9 vCPU-hours."]}}